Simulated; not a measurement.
{"formula": "Ba4Al5", "space_group": "P6_3/mmc", "property": "magnetic moments under pressure", "method": {"name": "r²SCAN, from cells of slightly less and more volume with the shape and atoms relaxed, at 0 K", "program": "dft", "known_error": "In our tests of r²SCAN on three strongly magnetic metals, the net moment's fall with pressure was within 12% of the measured one in two of them, but three times too small in YFe₂, and in 29 crystals whose d ln m/d ln V was 1 or more, another meta-GGA found no magnetic order in half, and typically differed by a factor of two in the rest."}, "caution": "The crystal's structure or ground state is in some doubt; see the notes after the results.", "structure": {"cell": {"a": 6.097, "c": 17.937}, "sites": [["Ba", "4e", 0, 0, 0.1432], ["Ba", "4f", "1/3", "2/3", 0.0719], ["Al", "4f", "1/3", "2/3", 0.6374], ["Al", "6h", 0.4918, 0.9836, 0.25]], "relaxed_in": "r²SCAN", "starting_structure": "a calculated one from the Materials Project"}, "values": {"log_moment_slope_with_log_volume": -0.9, "hydrostatic_bulk_modulus_GPa": 29.1}, "ground_state": {"method": "r²SCAN", "program": "dft", "energy_above_hull_meV_per_atom": 0, "magnetic_order": "ferromagnetic"}, "notes_on_the_results": {"notes": ["With 2% less and more volume (steps of 0.02 in ln V), and the shape and atoms relaxed, in the same magnetic order, the pressure changes by +0.61 and −0.56 GPa, which is a bulk modulus of 29.1 GPa. Each 1% of volume changes a by 0.32% and c by 0.35%.", "The integral of the spin density's size, which is 0.10 μB per atom, changes by +1.87% when squeezed and by −1.73% when stretched, so d ln m/d ln V is −0.90. The net moment changes by +0.016 and −0.015 μB per formula unit.", "The remaining notes are on the crystal's structure and ground state.", "DFT often gives a metal weak moments that the real one lacks, so this one's may not be real."]}, "run_times": {"this_property": ["r²SCAN relaxation in a fixed cell, 5 runs (18 atoms, 192 k-points, spin-polarised): from 18 s (1 step) to 45 s (4 steps) on 16 vCPUs (AMD EPYC), summing to 2.7 min."]}}